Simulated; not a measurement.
{"formula": "Tm3Ir", "space_group": "Pnma", "property": "optical response and colour of a metal", "method": {"name": "r²SCAN", "program": "our DFT code", "known_error": "In our tests on 21 metals, its reflectance near 633 nm missed the measured one by 4 percentage points in the median, but by 19 to 28 in copper, TiN and AuAl₂, and in an earlier test by 38 in VN."}, "notes": ["The spectrum is that of independent particles, without local fields or spin–orbit coupling. The free electrons' damping isn't calculated, but taken as 0.1 eV. The transitions between bands are smeared by 0.1 eV, and their lifetimes, which would smooth peaks and dips, are left out.", "A reflectance is a flat surface's at normal incidence, and the colour is that of its mirror reflection in daylight. They and ε are means over polarisations. The film is free-standing and has that mean ε, and the sunlight is AM1.5G. The sphere is far smaller than the wavelength, and a value for a range is a mean over photon energy. The dip is the lowest clear local minimum from 390 to 750 nm, and its place is only rough.", "The 4f electrons of Tm are held in the core, so every transition from or to them is missing.", "The lowest plasmon is taken as the first energy at which ε₁ rises through zero with an ε₂ under 2, or under 5 if that zero is sharp. The strongest peak of energy loss can lie far higher. Over 8 eV ε₁ often grazes zero, so the plasmon can be many eV wide, and another zero could have counted. Its energy hasn't been tested against measurement.", "The remaining notes are on the crystal's structure and ground state.", "Tm is calculated as trivalent, with its 4f electrons held in the core, so their moment and levels are left out. Its PAW file is pslibrary's, regenerated with an added f projector that was set by agreement with VASP.", "The ground state's values with spin–orbit coupling are our DFT code's without it, plus the changes that VASP finds in r²SCAN, since our DFT code can't add it with our PAW files that hold 4f electrons in the core."], "values": {"unscreened_plasma_energy_of_free_electrons_eV": 2.13, "least_unscreened_plasma_energy_over_polarisations_eV": 2.0, "polarisation_of_plasmon_and_onset": "along c", "lowest_plasmon_eV": 13.76, "interband_onset_eV": null, "reflectance_percent": {"450 nm": 43, "550 nm": 49, "633 nm": 52, "650 nm": 52}, "permittivity_at_633_nm": {"ε1": -0.17, "ε2": 18}, "dip_in_reflectance": {"wavelength_nm": 460, "reflectance_percent": 42}, "interband_ε2": {"0.5 eV": 74, "0.75 eV": 42, "1 eV": 33, "1.25 eV": 25, "1.5 eV": 18, "2 eV": 18, "3 eV": 13, "5 eV": 6.5}, "plasmonic_quality_−ε1/ε2_at_633_nm": 0.01, "colour_CIELAB": {"L*": 75, "a*": 1, "b*": 6, "C*": 6}, "sunlight_absorbed_by_an_opaque_piece_percent": 46, "daylight_through_a_10_nm_film_percent": 30, "width_of_hyperbolic_range_eV": 0.0, "absorption_of_a_small_sphere_in_water_um2_per_um3": {"400 to 700 nm": 17, "700 to 1350 nm": 6.4}, "mean_interband_ε2_from_800_to_2500_nm": 35}, "structure": {"cell": {"a": 7.11, "b": 8.924, "c": 6.347}, "sites": [["Tm", "4c", 0.0357, 0.25, 0.1208], ["Tm", "8d", 0.1754, 0.061, 0.6777], ["Ir", "4c", 0.3889, 0.25, 0.9664]], "relaxed_in": "r²SCAN", "starting_structure": "a calculated one from the Materials Project"}, "ground_state": {"method": "r²SCAN", "program": "our DFT code", "energy_above_hull_meV_per_atom": 0, "magnetic_order_without_4f_moments": "none"}, "notes_on_the_results": {"notes": ["The free electrons' plasma energy is 2.13 eV (2.0 along a, 2.1 along b and 2.3 along c). The plasmon is given for light polarised along c, where the crystal conducts best. That polarisation's ε₁ first rises through zero at 1.83 eV, but with an ε₂ of 13 that is too damped to count as a plasmon. The lowest zero that is sharp, or has little loss, is the plasmon at 13.76 eV.", "For light polarised along c, the ε₂ of the transitions between bands is already over 1 at 0.3 eV, the lowest energy that is looked at, so no onset is given. A clear window, in which it stays under 1 just above the plasmon, is looked for only where the plasmon lies under 5 eV.", "At 633 nm, by axis, ε is 0.87 + 25i along a, −1.3 + 17i along b and −0.05 + 13i along c. Depending on the polarisation, it reflects 57% along a, 53% along b and 46% along c, a contrast of 10 points by the unrounded values.", "The absorption of a small sphere of it in water has no strong, clear peak between 0.5 and 5 eV, but rises to 80 μm² per μm³ by 5 eV. The sphere's plasmon needs ε₁ near −3.5 and a small ε₂.", "From 1.34 eV to 2.71 eV, ε₁ is negative for one polarisation and positive for another, and that is the widest of several such stretches. But to count as hyperbolic it has to be larger in size than ε₂ in both, and no such range is 0.05 eV wide. Within that stretch it comes nearest at 1.56 eV, where ε is 5.1 + 22i along a, 2.6 + 19i along b and −3.5 + 15i along c."]}, "run_times": {"this_property": ["Our DFT code, r²SCAN single point with independent-particle optics (16 atoms, 160 k-points, 191 empty bands): 45 min on 16 vCPUs (AMD EPYC)."]}}